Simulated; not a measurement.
{"formula": "ZnGeO3", "space_group": "R3c", "property": "point defect", "of": {"defect": "Sb on Ge's site"}, "method": {"name": "r²SCAN supercell at one k-point, searched from several starting structures in PBEsol, relaxed in VASP, given its energies by single points in our DFT code, corrected for its size, and set against HSE06's band edges", "program": "VASP 6.6.1 for the supercells' structures, with our DFT code for their energies, our DFT code for the band edges and the permittivity, and pydefect 0.10.1 for the correction", "known_error": "Twenty donors' levels were 0.15 eV from measured ones on average, but the seven deeper than 0.1 eV were 0.4 off and the worst 1.4; formation energies were 0.5 eV off for Schottky and Frenkel pairs, nearly all in halides, and a like calculation of neutral oxygen vacancies was 0.8 eV off. All those tests but the oxygen vacancies' had VASP's energies for the supercells, and not our DFT code's. The cells weren't relaxed again in our DFT code, which would usually change the energies only slightly."}, "notes": ["Charges from +1 to −1 were calculated, in a supercell of 80 atoms whose images lie 10.0 Å apart. There, at one mean-value k-point, away from Γ, VASP relaxed eleven defect structures with PBEsol, and then, with r²SCAN, the best at each charge that the defect held. A relaxation stops, often at its first step in the second functional, once it is predicted to gain under 4 meV more in the first or 8 meV in the second, and that gain is counted. One that runs out of steps may have up to 50 meV left. The size correction (after Kumagai and Oba) uses a static permittivity of 14 to 26 by axis.", "The remaining notes are on the crystal's structure and ground state.", "The gap of an oxide of Zn, Cd, In or tetravalent Sn in r²SCAN is often half the real one."], "caution": "Some of these results are doubtful; see the notes after them.", "values": {"host_band_gap_eV": 3.68, "stable_charges": [1, 0], "transition_levels": [{"charges": "+1/0", "above_valence_band_eV": 3.67, "below_conduction_band_eV": 0.01, "kind": "shallow donor"}], "formation_energy_with_fermi_level_at_valence_band_top_eV": {"+1": -2.52, "0": 1.14}, "formation_energy_with_fermi_level_in_mid_gap_eV": -0.68, "growth_for_these_energies": {"favours_the_defect": "most", "chemical_potentials_from_elements_at_0_K_eV": {"Sb": -0.52, "Ge": -1.46}, "in_equilibrium_with": ["the phases into which the crystal would decompose, in its place", "solid GeO₂ from the Materials Project", "solid Zn₂GeO₄ from Alexandria", "solid Sb₂O₃ from the Materials Project", "solid ZnSb₂O₆ from the Materials Project"]}}, "structure": {"cell": {"a": 5.016, "c": 13.051}, "sites": [["Zn", "6a", 0, 0, 0], ["Ge", "6a", 0, 0, 0.2238], ["O", "18b", 0.0542, 0.345, 0.2967]], "relaxed_in": "r²SCAN", "starting_structure": "a calculated one from the Open Quantum Materials Database"}, "ground_state": {"method": "r²SCAN", "program": "our DFT code", "energy_above_hull_meV_per_atom": 81, "magnetic_order": "none"}, "notes_on_the_results": {"notes": ["Aligned by the mean electrostatic potential, HSE06's valence-band top lies 0.96 eV below r²SCAN's, and its conduction-band bottom 0.30 eV above r²SCAN's, whose gap is 2.42 eV with the supercell's settings. Unless it is said below, a deep level stays put while those edges move, so its depth changes by that edge's shift.", "The formation energies and levels are from single points in our DFT code with r²SCAN, at the same k-point, on the structures that VASP relaxed: the perfect cell's and the defect's at charges of +1 and −1. The elements' energies are our DFT code's too, as the chemical potentials are. The structures, the spins, the orbitals that decide which states count and the band masses are VASP's. So are r²SCAN's own gap and band edges above.", "The level (+1/0) is shallow: no deeper state of its electron was found by a search that began in PBEsol, and a hydrogen-like model with a calculated band mass of 0.26 free-electron masses binds it by roughly 0.012 eV.", "At a charge of +1, it has 6 O at 1.95 to 1.99 Å, where Ge had 6 O at 1.87 to 1.95 Å.", "These energies put the crystal 81 meV per atom above its competing phases of other formulas, so it is taken as level with them, which narrows the chemical potentials' range or fixes them.", "At a charge of −1 the extra electrons spread widely from each of the search's usual starting structures that settled in PBEsol, whose conduction band lies too low. So four distorted starting structures were relaxed again at a k-point where that band lies 0.81 eV higher. The lowest structure that kept those electrons localised was relaxed in r²SCAN at the usual k-point, and kept them there too.", "With the Fermi level at the valence-band top, the formation energy is 5.87 eV at a charge of −1. By these runs that charge is never stable, and in a larger cell the defect may not keep it.", "O₂ is taken as no richer than at 1000 K and 1 bar, and all else is at 0 K. With the Fermi level less than 2.52 eV above the valence-band top its energy is below zero, so it would form until it had pushed the Fermi level back. No growth is in equilibrium with so unstable a crystal. Its own atoms' chemical potentials are on average 0.08 eV higher than those that are used, and one element's may be many times that, which would shift the formation energies, but not the levels.", "Only the nearest neighbours are listed, so longer bonds may be left out. HSE06 often makes so wide a gap too narrow, by a few tenths of an eV or, in the widest, by over 2 eV, so levels may lie further from one edge or both than is given, and one just inside the true gap may be missed. The edges' error also passes into the formation energies of charged states, and of those with a shallow or localised carrier.", "The remaining notes are on the crystal's structure and ground state.", "Another structure of this formula, one from the Materials Project in space group R-3, lies 65 meV per atom below the crystal."]}, "run_times": {"this_property": ["Our DFT code, r²SCAN single point, 4 runs: from 5 s (10 atoms, 98 k-points) to 20 s (80 atoms, 1 k-point, charged cell) on 4 vCPUs (Intel Xeon), summing to 65 s.", "Our DFT code, HSE06 single point (10 atoms, 98 k-points): 15 s on 16 vCPUs (AMD EPYC).", "Our DFT code, r²SCAN single point with band energies (10 atoms, 6×6×6 k-mesh, bands at 4 k-points): 7 s on 4 vCPUs (AMD EPYC).", "Our DFT code, r²SCAN DFPT Γ-point phonons, permittivity and Born charges with their ground state (10 atoms, 162 k-points, further k-points of its own for the field's response): 2.2 min on 4 vCPUs (AMD EPYC 7R43).", "pydefect, finite-size charge corrections, 15 runs: 2 to 3 s each on 4 vCPUs, summing to 32 s.", "Its runs, timed or not, include those on the perfect crystal, and any on an element, but not those behind its hull of competing phases."]}}